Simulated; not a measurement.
{"formula": "Rb2NaGdF6", "space_group": "Fm-3m", "property": "refractive index and optical absorption", "method": {"name": "r²SCAN by independent particles, moved to HSE06's gap, without excitons, local fields, phonons or spin–orbit coupling", "program": "dft", "known_error": "We have no test on magnets, and in our tests on 54 other crystals with direct gaps over 1.2 eV, it missed the refractive index measured below the gap by 3% on average."}, "notes": ["In a magnet one shift for all transitions is crude, and those within an ion's own shell, which colour many such crystals, are missing. r²SCAN misplaces the f levels of Gd, so the transitions from or to them are unreliable.", "The onsets rest on HSE06's gap, which is too narrow in such halides, and leave out excitons, which lower a real edge and so take back part of that error. In our tests on five, that gap lay from 1.5 eV under the measured edge of absorption to 0.3 above it.", "The remaining notes are on the crystal's structure and ground state.", "The gap of a halide in r²SCAN is typically 25 to 35% too narrow, by our tests.", "r²SCAN can choose the wrong magnetic order, or give one to a crystal that really has none."], "caution": "The crystal's structure or ground state is in some doubt; see the notes after the results.", "structure": {"cell": {"a": 8.906}, "sites": [["Rb", "8c", 0.25, 0.25, 0.25], ["Na", "4a", 0, 0, 0], ["Gd", "4b", 0.5, 0.5, 0.5], ["F", "24e", 0.2527, 0, 0]], "relaxed_in": "r²SCAN", "starting_structure": "a calculated one from the Open Quantum Materials Database"}, "values": {"refractive_index_at_long_wavelengths": 1.44, "electronic_permittivity": 2.07, "refractive_index_at_589_nm": 1.45, "abbe_number": 100, "onset_of_direct_absorption_at_1_per_μm_eV": 8.67, "onset_above_band_gap_eV": 0.32, "onset_of_direct_absorption_at_10_per_μm_eV": 9.38, "direct_absorption_at_589_nm_per_μm": 0, "efficiency_of_an_ideal_solar_cell_0.5_μm_thick_by_direct_absorption_percent": 0.0}, "ground_state": {"method": "r²SCAN", "program": "dft", "energy_above_hull_meV_per_atom": 23, "magnetic_order": "ferromagnetic", "kind_of_order_is_decided_in_this_method": false}, "notes_on_the_results": {"notes": ["Every transition is moved up by 1.84 eV, which makes the least direct gap 8.35 eV, as in HSE06. That is also its band gap.", "The transition across r²SCAN's least direct gap, at Γ, is allowed: its Kane energy 2|p|²/m is 1.42 eV, as a mean over polarisations. That is summed over the 3 transitions within about 0.03 eV of the lowest.", "Direct absorption that is under 1 per μm, but can still matter in a thick piece, begins at the least direct gap of 8.35 eV.", "Up to 15 eV, the mean ε₂, smoothed by 0.1 eV, has 5 peaks, of which the lowest in energy and the most prominent are 1.9 at 10.4 eV, 2.2 at 12.1 eV, 2.3 at 13.0 eV and 1.6 at 14.3 eV.", "The remaining notes are on the crystal's structure and ground state.", "The magnetic order is undecided, since the lowest states are too close to rank with confidence."]}, "run_times": {"this_property": ["HSE06 single point with band energies (10 atoms, 3×3×3 k-mesh, bands at 3 k-points, spin-polarised): 16 s on 16 vCPUs (Intel Xeon).", "r²SCAN single point with independent-particle optics (10 atoms, 8×8×8 k-mesh, 100 bands, k·p interpolation between the k-points, spin-polarised): 88 s on 4 vCPUs (Intel Xeon).", "r²SCAN single point with independent-particle optics (10 atoms, 8×8×8 k-mesh, 1 k-point for the optics, 39 empty bands, spin-polarised): 57 s on 4 vCPUs (Intel Xeon).", "Together these used 14 vCPU-minutes."]}}